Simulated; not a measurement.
{"formula": "TlFe2PdBr8", "space_group": "Cm", "property": "relaxed structure and formation energy", "method": {"name": "r²SCAN+U+rVV10 (U = 2.5 eV on Fe)", "program": "our DFT code", "known_error": "On oxides and halides with a U in our tests, it missed measured formation enthalpies by 0.03 eV per atom and volumes by 2% on average. Its competing phases and elements may have used any of our builds. Put on one zero, their energies agreed within 0.13 meV per atom in nine of ten, but about one magnetic run in fifty ended in another state."}, "notes": ["A learned potential took the relaxation's first steps, and DFT finished it. No distortion of lower symmetry was looked for, except any that an order of spins or orbitals brings, so the crystal may be unstable against one.", "The values with spin–orbit coupling rest on a further run, with no atom moved and the spins started along c. All the others leave it out. In our tests on six compounds, our DFT code and VASP differed by 0.01 eV per atom on average in the coupling's effect on the formation energy.", "The hull is built from a list of measured and predicted phases of these elements, in the same method. Most of those were relaxed by a learned potential and then loosely by DFT, which in a few left the potential's cell as it was.", "The energies of the metals with a U, and of O₂, F₂ and Cl₂, each have a shift that is fitted to measured formation enthalpies.", "A label such as Fe1 counts that element's sites, in the structure's order.", "Our list of phases has no other structure of this formula, so none was compared.", "r²SCAN+U+rVV10 can choose the wrong magnetic order, or give one to a crystal that really has none.", "With a U, an order of the d orbitals can distort a crystal far more than it really does."], "caution": "Some of these results are doubtful; see the notes after them.", "structure": {"cell": {"a": 10.63, "b": 7.424, "c": 9.281, "beta": 98.05}, "sites": [["Tl", "2a", 0, 0, 0], ["Fe", "2a", 0.3513, 0, 0.7277], ["Fe", "2a", 0.5893, 0, 0.3005], ["Pd", "2a", 0.9798, 0, 0.5137], ["Br", "2a", 0.2198, 0, 0.4924], ["Br", "2a", 0.2971, 0, 0.9695], ["Br", "2a", 0.6694, 0, 0.0797], ["Br", "2a", 0.7343, 0, 0.5174], ["Br", "4b", 0.0088, 0.2472, 0.7177], ["Br", "4b", 0.4506, 0.2519, 0.3052]], "relaxed_in": "r²SCAN+U+rVV10 (U = 2.5 eV on Fe)", "before_relaxation": {"source": "a calculated one from the Alexandria database", "space_group": "C2/m", "cell": {"a": 10.847, "b": 7.688, "c": 9.641, "beta": 96.14}, "sites": [["Tl", "2a", 0, 0, 0], ["Fe", "4i", 0.3787, 0, 0.7207], ["Pd", "2c", 0, 0, 0.5], ["Br", "4i", 0.2364, 0, 0.5145], ["Br", "4i", 0.3003, 0, 0.9381], ["Br", "8j", 0.0079, 0.2514, 0.7069]]}}, "values": {"formation_energy_eV_per_atom": -0.616, "energy_above_hull_meV_per_atom": 98, "band_gap_eV": 0.71, "gap_is_direct": false, "least_direct_gap_eV": 0.89, "density_g_per_cm3": 4.86, "volume_Å3_per_atom": 30.22, "magnetic_order": "ferrimagnetic", "kind_of_order_is_decided_in_this_method": true, "net_moment_μB_per_formula_unit": 7.0, "formation_energy_with_spin_orbit_eV_per_atom": -0.598, "band_gap_with_spin_orbit_eV": 0.72, "dimensions_of_bonding": 3, "is_polar": true, "nearest_neighbours_Å": {"Fe–Br": 2.33, "Pd–Br": 2.59, "Tl–Br": 3.21}, "neighbours": {"Tl": "6 Br (3 at 3.21, 2 at 3.48 and 1 at 3.69 Å) [2 more Br at 4.15 Å]", "Fe1": "4 Br (1 at 2.39, 1 at 2.42 and 2 at 2.52 Å) [FeBr₄ tetrahedron, angles 96 to 131°]", "Fe2": "4 Br (1 at 2.33, 1 at 2.36 and 2 at 2.39 Å) [FeBr₄ tetrahedron, angles 103 to 118°]", "Pd": "6 Br at 2.59 to 2.66 Å [PdBr₆ octahedron]", "Br1 and Br4": "1 Fe at 2.36 to 2.42 Å and 1 Pd at 2.59 to 2.61 Å (Fe–Br–Pd 112 to 122°)", "Br2": "1 Fe at 2.39 Å and 1 Tl at 3.21 Å (Fe–Br–Tl 117°)", "Br3": "1 Fe at 2.33 Å and 1 Tl at 3.69 Å (Fe–Br–Tl 131°)", "Br5 and Br6": "1 Fe at 2.39 to 2.52 Å, 1 Pd at 2.62 to 2.66 Å (Fe–Br–Pd 122 to 123°) and 1 Tl at 3.21 to 3.48 Å"}, "lowest_mixture_of_other_formulas": [{"formula": "FeBr2", "space_group": "P-3m1", "share_of_atoms": 0.5, "formation_energy_eV_per_atom": -0.838, "structure_is_from": "the Materials Project"}, {"formula": "Tl2PdBr6", "space_group": "Fm-3m", "share_of_atoms": 0.375, "formation_energy_eV_per_atom": -0.652, "structure_is_from": "Alexandria"}, {"formula": "PdBr2", "space_group": "P2_1/c", "share_of_atoms": 0.125, "formation_energy_eV_per_atom": -0.4, "structure_is_by_analogy": true}], "energy_above_that_mixture_meV_per_atom": 98}, "notes_on_the_results": {"notes": ["The crystal's relaxation began in space group C2/m with 12 atoms in the primitive cell, and didn't keep that symmetry.", "Through its 6 Br, Tl shares edges with 2 Pd, and corners with 6 Fe. Through its 4 Br, each Fe shares corners with 3 Tl and 3 Pd. Through its 6 Br, Pd shares edges with 2 Tl, and corners with 6 Fe.", "The formation energy is relative to hcp Tl, Fe's fitted energy, fcc Pd (ferromagnetic in r²SCAN+rVV10, unlike the real metal; the moments lower that metal by about 10 meV per Pd atom) and solid Br₂.", "Occupations of the d shells' natural orbitals, out of 1 for each spin, with U = 2.5 eV on Fe: Fe2, majority 1.00 × 4, 0.99 and minority 0.30, 0.29, 0.24, 0.14, 0.13; Fe1, majority 1.00 × 3, 0.99 × 2 and minority 0.99, 0.14, 0.09, 0.07, 0.05.", "The electrons with a U may settle in several states, and this is the lowest that a search found in this cell. The orbitals with a U have less symmetry than the starting structure, and the atoms were free to follow.", "The band gap runs from the top of the valence bands at a point near k = (0, 0.6, 0.5) in the minority spin to the bottom of the conduction bands at the zone-boundary point k = (0.5, 0.5, −0.5) in the other. The least direct gap within one spin lies at a point near k = (0, 0.6, 0.5). Here k is in the reciprocal axes of the conventional cell.", "The crystal has moments on Pd, which has no U, and in our tests on such compounds the gap in r²SCAN+U+rVV10 was typically a third of HSE06's."]}, "run_times": {"relaxation_and_ground_state": ["The learned potential PET-OMat, first guess at the structure, which DFT may not use (12 atoms): 11 s on 4 vCPUs (AMD EPYC).", "Our DFT code, r²SCAN+U+rVV10 single point, 9 runs (12 atoms): from 18 s (36 k-points, light settings) to 68 s (30 k-points, spin-polarised) on 4 vCPUs (Intel Xeon), summing to 7.0 min.", "Our DFT code, r²SCAN+U+rVV10 single point, 24 runs (spin-polarised): from 26 s (12 atoms, 50 k-points, light settings) to 6.2 min (24 atoms, 25 k-points, light settings) on 16 vCPUs (Intel Xeon), summing to 31 min.", "Our DFT code, r²SCAN+U+rVV10 search for the lowest filling of the orbitals, 3 runs (12 atoms, 9 k-points, spin-polarised, light settings): 97 s to 6.7 min each on 4 vCPUs (Intel Xeon), summing to 10 min.", "Our DFT code, r²SCAN+U+rVV10 single point, 2 runs (12 atoms, spin-polarised): 2.2 min (36 k-points, light settings) and 5.7 min (30 k-points) on 4 vCPUs (Intel Xeon).", "Our DFT code, r²SCAN+U+rVV10 single point, 2 runs (24 atoms, spin-polarised, light settings): 82 s (25 k-points) and 2.2 min (18 k-points) on 16 vCPUs (Intel Xeon).", "Our DFT code, r²SCAN+U+rVV10 relaxation, 4 runs (spin-polarised): from 20 s (12 atoms, 64 k-points, 2 steps) to 4.8 min (24 atoms, 60 k-points, 5 steps) on 16 vCPUs (Intel Xeon), summing to 9.0 min.", "Our DFT code, r²SCAN+U+rVV10 single point with band energies, 5 runs (12 atoms, spin-polarised): from 19 s (36 k-points, bands at 21 k-points) to 1.9 min (120 k-points, bands at 118 k-points) on 16 vCPUs (Intel Xeon), summing to 4.3 min.", "Our DFT code, r²SCAN+U+rVV10+SOC single point with band energies (12 atoms, 36 k-points, bands at 21 k-points): 80 s on 16 vCPUs (Intel Xeon).", "Together these used 15 vCPU-hours."]}}